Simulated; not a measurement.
{"series": "Guests making the same hops into vacancies of amorphous TaN, in which only the guest changes", "guest": "Rh", "host": "amorphous TaN", "what": "One Rh atom on a site of Ta, hopping into a vacancy of that site's element beside it. A real glass needn't diffuse by vacancies, which can close up, above all when it's warm.", "method": "Plane-wave PAW DFT in our DFT code, in neutral cells at the host's own lattice, with a Gaussian smearing of 0.1 eV and no vibrational terms. r²SCAN relaxed the atoms to about 0.025 eV/Å, and ran climbing-image elastic bands to 0.06, at the one k-point (¼, ¼, ¼) and without the program's default test that a top has only one unstable direction. Its energies are single points with a search for lower electronic states, on a shifted 2×2×2 mesh, with a smooth cutoff centred on 510 eV, and are extrapolated to no smearing. PBEsol and RPBE have the same structures, scaled to the host's volume in that functional, with no relaxation or search of their own, so a very low barrier can come out negative. They start from r²SCAN's state, or for a foreign guest from V to Ni afresh, with a moment on it.", "search": "The learned potential PET-MAD-S 1.6 tried 24 random vacancies, each with up to three of its nearest like atoms. 23 stayed open at both ends of a hop with a barrier, and each took its easiest such hop. r²SCAN ran 12 of them for the host's own atom, and these are among those that it confirmed. So they aren't a fair sample of all its sites, and probably favour that atom over a guest. A guest starts from that atom's band. The potential also relaxed three bowed paths for it, and r²SCAN ran the lowest that went another way, if that was about as low. Other neighbours' hops, and the vacancy's way back round the guest, weren't tried.", "definitions": "The substitution energy is that of exchanging a host atom for the guest, with both elements as reservoirs. It and the binding count from any lower state to which the host relaxed once its atom was put back (host_settled_by_eV). A vacancy's formation energy is against its own element too. The binding is positive where the guest makes the vacancy cheaper to form. The barrier is the path's top over its start. The activation over the host's own atom is the guest's barrier, less that atom's on the same hop and less the binding. An element's reference is its crystal, relaxed in each functional: face-centred cubic Rh; body-centred cubic Ta. A rate is (kT/h) exp(−barrier/kT), with that prefactor assumed, for a guest that is already at the start. It ignores the hop back, and so is no rate of diffusion. Neighbours lie within 0.45 Å of the sum of the two covalent radii. Charges and volumes are Bader's, and are null where the program warned of unstable basins at or beside the guest, and for Be, whose charges proved erratic. Moments are Hirshfeld's, and in a host that is otherwise no magnet a small one on the cell alone may be an artefact. atoms_near lists those within 3.6 Å of the guest, by their x, y and z from it in Å. band is at the one k-point, and gives each image's distance of the guest from its start in Å, and its energy in eV. Of the other bands, an unfinished one was usually stopped as too high, so its top is no saddle, and one to no well ends under 0.05 eV below its top. band's_warnings are the program's own codes. estimated_change_at_a_relaxed_volume_eV comes from the pressures and the bulk modulus, and isn't included in any value.", "lab_check": "This sort of host hasn't been checked. In metallic glasses, changes between guests in the main method's mean activation over the host's own atom missed those in measured activation energies of diffusion by 105% of their size.", "known_errors": "Sites differ, and one guest's barriers in one host scatter by a median 60% of their mean. A missed path leaves a barrier too high. Twice as many bowed paths from another seed moved 48 barriers by a mean of 0.000 eV (0.0% of their mean size). Going from the one k-point to the mesh moved 1309 barriers of voids and vacancies by a mean of 0.05 eV (5% of their mean size), and a 3×3×3 mesh then moved 16 voids' barriers by a mean of 0.02 eV (1% of their mean size). VASP's r²SCAN, on the same structures, differed from 23 barriers by a mean of 0.005 eV (0.5% of their mean size). The test of a top's order left 13 voids' barriers unchanged, 12 of them in metallic glasses. Three more, in trial cells of nitrides, gave no comparison, as the repeat found a lower start. No larger cell was tried.", "the_host": {"cells": "3 periodic cells with no surface, chosen from four or five for a low energy and no strong Bragg peak, though so small a cell can be partly ordered or demixed. Learned potentials quenched them from the melt (NEP89, under 1 GPa, at about 600 K/ps; PET-MAD-S 1.6 at about 300 K/ps), with springs to keep hot anions from pairing. The learned PET-MAD-S 1.6 annealed each briefly and kept whichever of 430 or more local disturbances, swaps of unlike atoms among them, lowered it, and r²SCAN relaxed it to about zero stress. Such a glass can still settle further, and a deposited film can be more porous, less pure or crystalline.", "atoms_in_a_cell": {"N": 56, "Ta": 56}, "in_r²SCAN_without_spin": {"density_g_cm3": 13.41, "one_cell's_rough_bulk_modulus_GPa": 250, "states_at_the_Fermi_level_per_eV_and_atom": 0.26, "mean_Bader_charges_e": {"N": -1.7, "Ta": 1.7}}}, "over_the_hops": {"on_Ta_sites": {"substitution_energy_eV": {"count": 4, "mean": {"r²SCAN": 2.03, "PBEsol": 2.2, "RPBE": 1.83}, "r²SCAN's_range": [0.8], "r²SCAN's_standard_error": 0.42, "methods'_agreement_beyond_0.05_eV": {"on_each_member's_sign": {"agree": 4, "disagree": 0}, "on_each_pair's_order": {"agree": 6, "disagree": 0}}}, "binding_to_the_vacancy_eV": {"count": 1, "mean": {"PBEsol": -0.46, "RPBE": -0.54}, "methods'_agreement_beyond_0.05_eV": {"on_each_member's_sign": {"agree": 1, "disagree": 0}}}, "barrier_eV": {"count": 3, "mean": {"r²SCAN": 0.32, "PBEsol": 0.34, "RPBE": 0.29}, "r²SCAN's_range": [0.17, 0.57], "r²SCAN's_standard_error": 0.12, "methods'_agreement_beyond_0.05_eV": {"on_each_member's_sign": {"agree": 3, "disagree": 0}, "on_each_pair's_order": {"agree": 2, "disagree": 0, "too_close_to_tell": 1}}}, "activation_over_the_host's_own_atom_eV": {"count": 1, "mean": {"r²SCAN": -0.9, "PBEsol": -1.0, "RPBE": -1.07}, "methods'_agreement_beyond_0.05_eV": {"on_each_member's_sign": {"agree": 1, "disagree": 0}}}}}, "hops": [{"hop": 1, "cell": 1, "between_sites_of": "Ta", "no_binding": "Beside the vacancy the guest led to an arrangement that is lower for the host's own atom too, and that gain would count as binding.", "barrier_eV": {"r²SCAN": 0.57, "PBEsol": 0.65, "RPBE": 0.58}, "end_over_start_eV": {"r²SCAN": -1.19, "PBEsol": -1.08, "RPBE": -0.97}, "substitution_energy_eV": {"r²SCAN": 2.37, "PBEsol": 2.53, "RPBE": 2.24}, "barrier_of_the_host's_own_atom_eV": {"r²SCAN": 1.26, "PBEsol": 1.33, "RPBE": 1.25}, "vacancy's_formation_energy_with_no_guest_eV": {"r²SCAN": 1.42, "PBEsol": 1.67, "RPBE": 1.04}, "log10_of_the_hop's_rate_per_s": {"100 °C": {"r²SCAN": 5.2, "PBEsol": 4.1, "RPBE": 5.0, "spread": 1.1}, "400 °C": {"r²SCAN": 8.9, "PBEsol": 8.3, "RPBE": 8.8, "spread": 0.6}}, "in_r²SCAN": {"with_no_vacancy": {"distance_from_the_site_Å": 0.3, "neighbours": {"N": {"count": 4, "shortest_Å": 2.06, "mean_Å": 2.13}, "Ta": {"count": 9, "shortest_Å": 2.61, "mean_Å": 3.1}}, "charge_e": 0.29, "volume_Å³": 14.7, "moment_μB": 0.0}, "at_the_start": {"neighbours": {"N": {"count": 4, "shortest_Å": 2.11, "mean_Å": 2.13}, "Ta": {"count": 7, "shortest_Å": 2.88, "mean_Å": 3.08}}, "charge_e": 0.4, "volume_Å³": 17.1, "moment_μB": 0.0, "atoms_near": "N -1.58 -0.74 -1.19; N 1.74 1.10 0.51; N 1.22 -1.67 -0.54; N -1.07 1.52 1.13; Ta -0.30 -2.18 -1.85; Ta 0.45 2.85 0.43; N -1.69 -1.67 1.72; Ta 0.09 -2.77 1.14; Ta 2.83 -0.94 0.68; Ta 2.14 -0.55 -2.14; Ta -2.42 0.29 2.00; N 1.61 -1.68 2.28; N 1.77 1.39 -2.45; Ta -2.85 -2.01 -0.05; N 0.74 -1.11 -3.34"}, "at_the_top": {"neighbours": {"N": {"count": 3, "shortest_Å": 2.15, "mean_Å": 2.23}, "Ta": {"count": 6, "shortest_Å": 2.63, "mean_Å": 3.07}}, "charge_e": 0.27, "volume_Å³": 18.6, "moment_μB": 0.7, "cell's_moment_μB": 0.7, "moment's_size_in_each_method_μB": {"r²SCAN": 0.7, "PBEsol": 0.0, "RPBE": 0.1}, "atoms_near": "N -1.64 -1.33 -0.37; N 1.56 0.43 1.46; N 1.58 0.73 -1.60; Ta 0.25 2.25 1.34; N -1.27 0.98 2.10; N 1.07 -2.43 0.43; Ta 2.03 -1.37 -1.21; Ta -0.42 -2.83 -0.93; Ta 2.82 1.09 0.02; N 0.57 -1.73 -2.47; N -1.32 3.17 0.20; Ta 2.65 -1.56 1.58; Ta 1.06 2.79 -1.95"}, "moving_most_across_the_top": "the guest", "at_the_end": {"neighbours": {"N": {"count": 2, "shortest_Å": 2.21, "mean_Å": 2.27}, "Ta": {"count": 7, "shortest_Å": 2.58, "mean_Å": 2.97}}, "charge_e": -0.56, "volume_Å³": 21.3, "moment_μB": 0.0}, "jump_Å": 2.89, "neighbours_left_behind": 9, "other_atoms_that_moved_over_1_Å": ["N 1.0"], "band": [[0.0, 0.0], [0.5, 0.32], [1.1, 0.63], [1.7, -0.04], [2.1, -0.53], [2.6, -0.91], [2.8, -1.13], [2.9, -1.17], [2.9, -1.08], [3.0, -1.22], [2.9, -1.22]], "other_bands'_tops_eV": ["0.98 (unfinished)"], "moved_with_spin": false, "rise_in_the_cell's_pressure_from_start_to_top_GPa": -0.34, "estimated_change_at_a_relaxed_volume_eV": {"barrier": 0.01}}}, {"hop": 2, "cell": 2, "between_sites_of": "Ta", "barrier_eV": {"r²SCAN": 0.17, "PBEsol": 0.16, "RPBE": 0.07}, "end_over_start_eV": {"r²SCAN": -0.17, "PBEsol": -0.13, "RPBE": -0.07}, "substitution_energy_eV": {"PBEsol": 2.89, "RPBE": 2.65}, "binding_to_the_vacancy_eV": {"PBEsol": -0.46, "RPBE": -0.54}, "activation_over_the_host's_own_atom_eV": {"r²SCAN": -0.9, "PBEsol": -1.0, "RPBE": -1.07}, "barrier_of_the_host's_own_atom_eV": {"r²SCAN": 1.63, "RPBE": 1.68}, "vacancy's_formation_energy_with_no_guest_eV": {"r²SCAN": 2.39, "PBEsol": 2.97, "RPBE": 1.88}, "log10_of_the_hop's_rate_per_s": {"100 °C": {"r²SCAN": 10.6, "PBEsol": 10.7, "RPBE": 12.0, "spread": 1.4}, "400 °C": {"r²SCAN": 11.9, "PBEsol": 11.9, "RPBE": 12.6, "spread": 0.7}}, "in_r²SCAN": {"with_no_vacancy": {"distance_from_the_site_Å": 0.3, "neighbours": {"N": {"count": 4, "shortest_Å": 2.03, "mean_Å": 2.08}, "Ta": {"count": 8, "shortest_Å": 2.71, "mean_Å": 3.03}}, "charge_e": 0.48, "volume_Å³": 13.9, "moment_μB": 0.0}, "at_the_start": {"neighbours": {"N": {"count": 4, "shortest_Å": 2.03, "mean_Å": 2.11}, "Ta": {"count": 7, "shortest_Å": 2.74, "mean_Å": 3.07}}, "charge_e": 0.54, "volume_Å³": 14.9, "moment_μB": 0.0, "atoms_near": "N 1.32 -0.48 -1.46; N 1.61 0.60 1.07; N -1.91 0.55 -0.64; N -0.80 0.06 2.15; Ta 0.29 1.98 1.88; N -1.29 -2.44 -0.08; Ta -1.25 2.47 -0.49; Ta 1.27 -1.03 2.34; N 1.87 -2.18 0.68; Ta 2.96 -0.49 -0.05; N 0.66 3.16 0.10; Ta -2.82 0.99 1.31; Ta -1.82 -1.80 2.04; N 0.36 1.95 -2.75; Ta 0.33 -3.47 0.77"}, "at_the_top": {"neighbours": {"N": {"count": 3, "shortest_Å": 1.93, "mean_Å": 2.0}, "Ta": {"count": 5, "shortest_Å": 2.73, "mean_Å": 3.08}}, "charge_e": 0.55, "volume_Å³": 16.4, "moment_μB": 0.0, "atoms_near": "N 1.44 -0.65 -1.11; N -1.95 0.42 -0.05; N 1.43 0.40 1.43; Ta -1.35 2.38 0.07; N 0.27 1.70 -2.26; N -0.91 -0.18 2.77; Ta 0.17 1.73 2.37; Ta 2.88 -0.71 0.42; N -1.39 -2.69 0.42; N 1.75 -2.35 1.16; N 0.59 3.04 0.64; Ta 1.07 -1.19 2.80; N 3.16 1.15 -0.81; Ta -2.87 0.77 1.85"}, "moving_most_across_the_top": "the guest", "at_the_end": {"neighbours": {"N": {"count": 5, "shortest_Å": 2.11, "mean_Å": 2.28}, "Ta": {"count": 6, "shortest_Å": 2.55, "mean_Å": 3.14}}, "charge_e": 0.56, "volume_Å³": 15.8, "moment_μB": 0.0}, "jump_Å": 2.33, "neighbours_left_behind": 8, "other_atoms_that_moved_over_1_Å": [], "band": [[0.0, 0.0], [0.2, 0.08], [0.6, 0.19], [0.9, 0.03], [1.1, 0.02], [1.3, 0.07], [1.6, 0.15], [1.7, 0.06], [2.0, 0.17], [2.2, -0.05], [2.3, -0.14]], "other_bands'_tops_eV": ["0.19"], "moved_with_spin": false, "rise_in_the_cell's_pressure_from_start_to_top_GPa": 0.52, "estimated_change_at_a_relaxed_volume_eV": {"barrier": 0.0}}}, {"hop": 3, "cell": 2, "between_sites_of": "Ta", "no_binding": "The guest's places with and without the vacancy are 1.0 Å apart, so the difference between two sites might count as binding.", "barrier_eV": {"r²SCAN": 0.23, "PBEsol": 0.2, "RPBE": 0.21}, "end_over_start_eV": {"r²SCAN": -1.14, "PBEsol": -1.03, "RPBE": -1.08}, "substitution_energy_eV": {"r²SCAN": 2.22, "PBEsol": 2.3, "RPBE": 1.85}, "barrier_of_the_host's_own_atom_eV": {"r²SCAN": 1.21, "PBEsol": 1.28, "RPBE": 1.1}, "vacancy's_formation_energy_with_no_guest_eV": {"r²SCAN": 2.35, "PBEsol": 2.76, "RPBE": 1.87}, "log10_of_the_hop's_rate_per_s": {"100 °C": {"r²SCAN": 9.8, "PBEsol": 10.2, "RPBE": 10.1, "spread": 0.4}, "400 °C": {"r²SCAN": 11.4, "PBEsol": 11.7, "RPBE": 11.6, "spread": 0.3}}, "in_r²SCAN": {"with_no_vacancy": {"distance_from_the_site_Å": 0.9, "neighbours": {"N": {"count": 3, "shortest_Å": 2.12, "mean_Å": 2.19}, "Ta": {"count": 8, "shortest_Å": 2.63, "mean_Å": 3.06}}, "charge_e": -0.12, "volume_Å³": 17.2, "moment_μB": 0.0}, "at_the_start": {"neighbours": {"N": {"count": 3, "shortest_Å": 1.96, "mean_Å": 2.07}, "Ta": {"count": 8, "shortest_Å": 2.63, "mean_Å": 3.16}}, "charge_e": 0.43, "volume_Å³": 15.2, "moment_μB": 0.0, "atoms_near": "N 0.48 1.83 -0.53; N 0.16 -1.35 -1.61; N 0.24 -1.90 0.94; N -2.17 1.38 -0.45; N -1.28 0.42 2.26; Ta 1.79 -1.88 -0.46; Ta -1.21 -2.37 -0.38; N 1.46 -0.21 2.48; Ta 2.61 0.64 1.05; N 2.89 -0.16 -0.97; Ta 0.32 1.49 2.93; Ta -0.93 3.01 -1.17; N -2.80 -1.77 0.82; Ta -0.31 -1.22 3.18; Ta -2.20 2.19 1.45; Ta -3.53 -0.01 -0.23; N 1.83 2.50 1.77"}, "at_the_top": {"neighbours": {"N": {"count": 4, "shortest_Å": 1.98, "mean_Å": 2.2}, "Ta": {"count": 7, "shortest_Å": 2.66, "mean_Å": 3.09}}, "charge_e": 0.37, "volume_Å³": 16.1, "moment_μB": 0.4, "cell's_moment_μB": 0.5, "moment's_size_in_each_method_μB": {"r²SCAN": 0.4, "PBEsol": 0.0, "RPBE": 0.0}, "atoms_near": "N 0.95 1.73 -0.23; N 0.34 -1.46 -1.40; N -1.86 1.28 -0.18; N 0.50 -2.10 1.23; Ta -0.96 -2.49 -0.11; Ta 1.98 -1.90 -0.25; N -1.10 0.33 2.56; Ta -0.57 2.85 -0.87; Ta 2.74 0.63 1.18; N 1.65 -0.26 2.62; N 3.09 -0.22 -0.80; Ta -3.24 -0.12 0.01; N -2.56 -1.90 1.07; Ta -1.99 2.11 1.71; Ta 0.54 1.41 3.17; N -0.77 0.07 -3.48"}, "moving_most_across_the_top": "the guest", "at_the_end": {"neighbours": {"N": {"count": 3, "shortest_Å": 2.07, "mean_Å": 2.12}, "Ta": {"count": 5, "shortest_Å": 2.61, "mean_Å": 2.82}}, "charge_e": -0.01, "volume_Å³": 17.5, "moment_μB": 0.0}, "jump_Å": 2.35, "neighbours_left_behind": 8, "other_atoms_that_moved_over_1_Å": [], "band": [[0.0, 0.0], [0.3, 0.24], [0.7, -0.07], [1.1, -0.5], [1.4, -0.83], [1.7, -1.04], [1.8, -0.95], [2.1, -0.77], [2.3, -1.08], [2.4, -1.19]], "other_bands'_tops_eV": ["0.24"], "moved_with_spin": false, "rise_in_the_cell's_pressure_from_start_to_top_GPa": -0.05, "estimated_change_at_a_relaxed_volume_eV": {"barrier": 0.0}}}, {"hop": 4, "cell": 3, "between_sites_of": "Ta", "no_barrier": "The guest hardly rests at its start, as its path rises by under 0.05 eV, on the band or in the single points.", "no_binding": "The pair falls from its start with hardly any barrier, so that is no resting place.", "substitution_energy_eV": {"r²SCAN": 0.8, "PBEsol": 1.05, "RPBE": 0.59}, "barrier_of_the_host's_own_atom_eV": {"r²SCAN": 2.21, "PBEsol": 2.28, "RPBE": 2.02}, "vacancy's_formation_energy_with_no_guest_eV": {"PBEsol": 2.16, "RPBE": 1.32}, "in_r²SCAN": {"with_no_vacancy": {"distance_from_the_site_Å": 0.4, "neighbours": {"N": {"count": 3, "shortest_Å": 2.14, "mean_Å": 2.26}, "Ta": {"count": 9, "shortest_Å": 2.55, "mean_Å": 3.03}}, "charge_e": -0.23, "volume_Å³": 16.5, "moment_μB": 0.0}, "at_the_start": {"neighbours": {"N": {"count": 4, "shortest_Å": 2.1, "mean_Å": 2.27}, "Ta": {"count": 10, "shortest_Å": 2.84, "mean_Å": 3.17}}, "charge_e": 0.12, "volume_Å³": 17.3, "moment_μB": 0.0, "atoms_near": "N 1.10 -1.79 0.01; N 0.19 -0.42 2.21; N -1.32 0.99 -1.63; N 2.17 0.73 0.74; N -2.19 0.93 1.39; Ta -2.79 0.27 -0.49; Ta -0.52 1.45 2.44; Ta 1.50 -1.49 -2.01; Ta -1.82 -1.10 2.10; Ta 2.54 1.14 -1.21; N -0.46 -2.17 -2.12; N 1.30 0.36 -2.82; Ta 1.11 -2.27 2.05; Ta -1.21 -0.41 -3.10; Ta 3.12 -1.17 0.35; N -0.95 -2.89 1.53; Ta 1.83 2.69 1.23; Ta 2.18 0.27 2.81"}}}], "run_times": ["r²SCAN relaxations and elastic bands in our DFT code, for a hop into a vacancy, 8 runs (111 atoms): 43 to 111 s each on one H200.", "searches for lower electronic states, and single points in r²SCAN, PBEsol and RPBE, in our DFT code, 11 runs (111 to 112 atoms): 40 to 142 s each on one H200.", "a search for paths on the learned potential PET-MAD-S 1.6, 4 runs (111 atoms): 933 to 1,003 s each on 4 vCPUs (AMD EPYC).", "r²SCAN relaxations in our DFT code, of a guest on the host's site, 4 runs (112 atoms): 233 to 501 s each on 8 vCPUs (AMD EPYC, Intel Xeon).", "searches for lower electronic states, and single points in r²SCAN, PBEsol and RPBE, in our DFT code, 4 runs (111 to 112 atoms): 44 to 132 s each on one H100.", "r²SCAN relaxation of an element's crystal in our DFT code, 2 runs (1 atoms): 9 to 11 s each on 8 vCPUs (AMD EPYC).", "PBEsol relaxation of an element's crystal in our DFT code, 2 runs (1 atoms): 7 to 8 s each on 8 vCPUs (AMD EPYC).", "RPBE relaxation of an element's crystal in our DFT code, 2 runs (1 atoms): 9 s each on 8 vCPUs (AMD EPYC)."]}